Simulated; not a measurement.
{"formula": "Cs2GeI2Br4", "space_group": "I4/mmm", "property": "effective masses", "method": {"name": "r²SCAN+rVV10 without spin–orbit coupling or phonons, as the bare bands' conductivity masses, averaged over each edge's carriers at 300 K", "program": "The DFT code and BoltzTraP2 26.3.1"}, "notes": ["A carrier's mass is the harmonic mean over directions.", "The distance to the next band is the least at one k-point, among the states within 0.1 eV of the edge.", "Spin–orbit coupling on its heavy atoms can change the masses markedly.", "Spin–orbit coupling splits a degenerate valence top, and can make the holes' density-of-states mass lighter.", "The remaining notes are on the crystal's structure and ground state.", "The ground state's two gaps alone don't show whether spin–orbit coupling has inverted the bands.", "With spin–orbit coupling a gap in r²SCAN+rVV10 is usually too narrow, unless the bands are inverted, so it needn't be nearer the real one than the gap without."], "caution": "Some of these results are doubtful; see the notes after them.", "values": {"electron_mass_mₑ": 0.32, "electron_masses_by_direction_mₑ": {"in the ab plane": 0.36, "along c": 0.26}, "electron_density_of_states_mass_mₑ": 0.31, "effective_density_of_conduction_states_at_300_K_per_cm3": 4.2e+18, "conduction_bottom_at": "Γ", "distance_to_the_next_conduction_band_eV": 4.35, "hole_mass_mₑ": 1.2, "hole_masses_by_direction_mₑ": {"in the ab plane": 1.6, "along c": 0.75}, "hole_density_of_states_mass_mₑ": 3.3, "effective_density_of_valence_states_at_300_K_per_cm3": 1.5e+20, "valence_top_at": "Γ", "distance_to_the_next_valence_band_eV": 0.0}, "structure": {"cell": {"a": 7.902, "c": 10.407}, "sites": [["Cs", "4d", 0, 0.5, 0.25], ["Ge", "2a", 0, 0, 0], ["I", "4e", 0, 0, 0.2618], ["Br", "8h", 0.2253, 0.2253, 0]], "relaxed_in": "r²SCAN+rVV10", "starting_structure": "a calculated one from the Alexandria database"}, "ground_state": {"method": "r²SCAN+rVV10", "program": "dft", "energy_above_hull_meV_per_atom": 19, "magnetic_order": "none"}, "notes_on_the_results": {"notes": ["Two bands meet at the valence top, to within 5 meV.", "The gap of these bands, 0.31 eV, is well under HSE06's with spin–orbit coupling, 0.75, so a light band's mass is probably too light.", "The remaining notes are on the crystal's structure and ground state.", "In r²SCAN+rVV10, a gap as narrow as this crystal's is often half the real one, or less."], "on_the_method": {"known_error": "These bands' gap is far from HSE06's, which our tests don't cover, and a light band's mass can then be off by a factor of two or more."}}, "run_times": {"this_property": ["r²SCAN+rVV10 single point with band energies (9 atoms, 75 k-points, bands at 27 k-points): 9 s on 4 vCPUs (AMD EPYC).", "r²SCAN+rVV10 single point with band energies, 5 runs (9 atoms, 75 k-points): from 7 s (bands at 48 k-points) to 26 s (bands at 320 k-points) on 16 vCPUs (Intel Xeon), summing to 82 s.", "BoltzTraP2, band interpolation and Boltzmann transport (9 atoms, 3 bands, 438 irreducible k-points): 9 s on 4 vCPUs (Intel Xeon).", "Together these used 23 vCPU-minutes."]}}